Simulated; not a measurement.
{"formula": "Pd7Pt4Cu", "space_group": "P-3m1", "property": "electric field gradients and quadrupole couplings", "method": {"name": "r²SCAN", "program": "dft", "known_error": "In our tests on 74 crystals, none a known magnet or with a U, 83 quadrupole couplings lay typically 10% from the measured ones, but small ones can be far off, and in four salts with nearly degenerate d orbitals Fe's Mössbauer splittings were mostly 1.6 to 3 times too large."}, "notes": ["Spin–orbit coupling is left out, which can move the gradients at and beside Pt. In our tests it moved some heavy elements' by next to nothing, and Bi's in Bi₂Se₃ by over half.", "The gradients are those of the magnetic state, whose order, uneven filling of the orbitals or slight distortion can give a site a gradient or an asymmetry that the structure's symmetry forbids."], "caution": "Some of these results are doubtful; see the notes after them.", "structure": {"cell": {"a": 2.753, "c": 27.053}, "sites": [["Pd", "1a", 0, 0, 0], ["Pd", "2c", 0, 0, 0.2531], ["Pd", "2d", "1/3", "2/3", 0.1696], ["Pd", "2d", "1/3", "2/3", 0.4239], ["Pt", "2d", "1/3", "2/3", 0.6618], ["Pt", "2d", "1/3", "2/3", 0.9153], ["Cu", "1b", 0, 0, 0.5]], "relaxed_in": "r²SCAN", "starting_structure": "a calculated one from the Alexandria database"}, "values": {"sites": null}, "ground_state": {"method": "r²SCAN", "program": "dft", "energy_above_hull_meV_per_atom": 23, "magnetic_order": "ferromagnetic", "kind_of_order_is_decided_in_this_method": false}, "notes_on_the_results": {"notes": ["The gradients are for atoms at rest. Vzz is the tensor's principal value of largest size, in 10²¹ V/m², and η its asymmetry. A site's number counts its element's sites in the structure's order. None is given as a value, since a gradient at Pt didn't settle.", "The gradient at Pt1 didn't settle, since its Vzz of about −1.28 changes by 0.96 on a coarser mesh of k-points.", "The gradient at Pt2 didn't settle, since its Vzz of about +0.63 changes by 1.54 on a coarser mesh of k-points.", "Vzz at other sites: Pd1 −0.60, Pd2 −0.86, Pd3 −0.21, Pd4 −1.14, Cu −1.61. Vzz at Pd3 is unsure, since it changes much with the k-points.", "At another element's site that isn't called unsure, a coarser mesh of k-points may change the gradient by up to a quarter, or by 0.04 × 10²¹ V/m² where it is small.", "The remaining notes are on the crystal's structure and ground state.", "The magnetic order is undecided, since the lowest states are too close to rank with confidence. DFT often gives a metal weak moments that the real one lacks, so this one's may not be real.", "Spin–orbit coupling takes the ground state's largest spin moment from 0.33 to 0.21 μB."]}, "run_times": {"this_property": ["r²SCAN single point with electric field gradients, 2 runs (12 atoms, spin-polarised, 800 eV cutoff): 49 s (648 k-points) and 3.1 min (1,152 k-points) on 16 vCPUs (AMD EPYC)."]}}